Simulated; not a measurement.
{"formula": "RbCu2VS4", "space_group": "Ama2", "property": "the band gap in LAK, TASK, mTASK or HLE17, semilocal stand-ins for a hybrid", "method": {"name": "a meta-GGA made for gaps, starting from the crystal as relaxed in r²SCAN", "program": "VASP 6.6.1", "settings": {"functional": "TASK"}, "run_in": "TASK", "in_general": "Each meta-GGA is self-consistent on the ground state's structure and magnetic order, without spin–orbit coupling. Against measured gaps, our mean signed errors for s–p semiconductors and for insulators over 4.5 eV were: TASK +0.1 and −0.5 eV, mTASK +0.4 and +0.5, LAK −0.2 and −2.4, HLE17 −0.3 and −1.7, and r²SCAN −0.6 and −2.5. All were low for oxides with empty d shells, and TASK averaged −0.7 in oxides and fluorides. VASP gives the levels, and our own scripts find the band edges. Any check in GPAW calls Libxc through a wrapper of our own for LAK and HLE17, and makes some of its PAW files afresh."}, "structure": {"cell": {"a": 7.404, "b": 18.397, "c": 5.391}, "sites": [["Rb", "4b", 0.25, 0.1826, 0], ["Cu", "4a", 0, 0, 0.2629], ["Cu", "4b", 0.25, 0.396, 0.2464], ["V", "4b", 0.25, 0.3934, 0.7468], ["S", "4b", 0.25, 0.2991, 0.5096], ["S", "4b", 0.25, 0.4927, 0.5137], ["S", "8c", 0.0095, 0.3942, 0.9814]], "relaxed_in": "r²SCAN", "starting_structure": "a measured one from the Crystallography Open Database"}, "values": {"band_gap_in_TASK_in_eV": 1.42, "excess_of_the_least_direct_gap_over_the_band_gap_in_TASK_in_eV": 0.12}, "notes_on_the_results": {"notes": ["Band gap in TASK, by VASP, on the structure that r²SCAN gave: 1.42 eV, indirect, from the zone-boundary point k = (0, 0.5, 0.5) to Γ. The least direct gap is 1.55 eV, at the zone-boundary point k = (0, 0.5, 0.5). Here k is in the reciprocal axes of the conventional cell.", "Band gap in r²SCAN itself, by our DFT code in the ground state: 1.28 eV, indirect, from the zone-boundary point k = (0, 0.5, 0.5) to Γ."]}, "run_times": {"this_calculation": ["VASP, TASK ground state and band-edge search (16 atoms, 36 k-points): 17 min on 16 vCPUs (AMD EPYC)."]}}